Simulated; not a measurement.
{"formula": "Ho5Bi3", "space_group": "Pnma", "property": "Bader charges", "method": {"name": "r²SCAN+rVV10, with Bader's analysis of the density", "program": "our DFT code", "known_error": "In our tests on ten compounds of lanthanides with 4f in the core, our DFT code's charge on the lanthanide was 0.03 to 0.08 e higher than VASP's, and no other element's differed by more."}, "notes": ["Sites are numbered by element in the order of the structure's list, and are given only where an element's atoms differ by 0.05 e or more.", "A Bader charge is not an oxidation state: in a salt it's usually smaller, and in an alloy it also counts how the atoms share the space.", "Our own script averages the atoms' charges, and gives any maximum of the density on a bond between two like atoms of a non-metal or metalloid to those atoms.", "Electrons between the atoms, as in an electride, count as an atom's unless the density has a maximum there.", "The values leave out spin–orbit coupling.", "The remaining notes are on the crystal's structure and ground state.", "Ho is calculated as trivalent, with its 4f electrons held in the core, so their moment and levels are left out. Its PAW file is pslibrary's, regenerated with an added f projector that was set by agreement with VASP.", "The ground state's values with spin–orbit coupling are our DFT code's without it, plus the changes that VASP finds in r²SCAN, since our DFT code can't add it with our PAW files that hold 4f electrons in the core."], "caution": "The crystal's structure or ground state is in some doubt; see the notes after the results.", "structure": {"cell": {"a": 11.883, "b": 9.349, "c": 8.166}, "sites": [["Ho", "4c", 0.0046, 0.25, 0.0203], ["Ho", "4c", 0.2267, 0.25, 0.329], ["Ho", "4c", 0.2906, 0.25, 0.8397], ["Ho", "8d", 0.0648, 0.0626, 0.6891], ["Bi", "4c", 0.4718, 0.25, 0.1009], ["Bi", "8d", 0.1749, 0.5074, 0.0629]], "relaxed_in": "r²SCAN+rVV10", "starting_structure": "a calculated one from the Materials Project"}, "values": {"mean_charges_e": {"Ho": 1.11, "Bi": -1.86}, "charges_of_unlike_sites_e": {"Ho1": 0.89, "Ho2": 1.39, "Ho3": 1.19, "Ho4": 1.05, "Bi1": -1.97, "Bi2": -1.8}, "mean_basin_volumes_Å3": {"Ho": 21.0, "Bi": 40.6}}, "ground_state": {"method": "r²SCAN+rVV10", "program": "our DFT code", "energy_above_hull_meV_per_atom": 0, "magnetic_order_without_4f_moments": "ferromagnetic", "kind_of_order_is_decided_in_this_method": false}, "notes_on_the_results": {"notes": ["The remaining notes are on the crystal's structure and ground state.", "The magnetic order is undecided, since the lowest states are too close to rank with confidence. DFT often gives a metal weak moments, outside its 4f shells, that the real one lacks, so this one's may not be real. In the real crystal, ordered 4f spins can induce such weak moments, and set their order."]}, "run_times": {"this_property": ["Our DFT code, r²SCAN+rVV10 single point with Bader charges (32 atoms, 96 k-points, spin-polarised): 5.8 min on 16 vCPUs (Intel Xeon)."]}}